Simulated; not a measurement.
{"formula": "Ca(NH3)2Br2", "space_group": "C2/m", "property": "electric field gradients and quadrupole couplings", "method": {"name": "r²SCAN+rVV10", "program": "dft", "known_error": "In our tests on 74 crystals, 83 quadrupole couplings of various elements lay typically 10% from the measured ones, and within 25% four times in five, though small ones can be far off."}, "notes": ["The gradients are for atoms at rest. Vzz is the tensor's principal value of largest size. A coupling is the size of eQVzz/h, for the isotope's tabulated quadrupole moment Q (Stone, IAEA, INDC(NDS)-0833, 2021). A site's number counts its element's sites in the structure's order.", "Our tests had no ²H, and no ¹⁴N in a molecule. Where water or a CH₃, NH₃ or NH₄ group turns, a measured coupling is an average, and can be far smaller.", "The remaining notes are on the crystal's structure and ground state.", "The gap in r²SCAN+rVV10 is typically 20 to 30% too narrow, by our tests."], "values": {"sites": {"Ca": {"Vzz_1e21_V_per_m2": -4.52, "asymmetry": 0.18, "isotope": "43Ca", "quadrupole_coupling_size_MHz": 4.46, "highest_NQR_line_MHz": 0.952}, "N": {"Vzz_1e21_V_per_m2": -7.01, "asymmetry": 0.04, "isotope": "14N", "quadrupole_coupling_size_MHz": 3.46, "highest_NQR_line_MHz": 2.63}, "H1": {"Vzz_1e21_V_per_m2": 3.45, "asymmetry": 0.1, "isotope": "2H", "quadrupole_coupling_size_MHz": 0.239, "highest_NQR_line_MHz": 0.185}, "H2": {"Vzz_1e21_V_per_m2": 3.53, "asymmetry": 0.1, "isotope": "2H", "quadrupole_coupling_size_MHz": 0.244, "highest_NQR_line_MHz": 0.189}, "Br": {"Vzz_1e21_V_per_m2": -5.42, "asymmetry": 0.23, "Vzz_axis": "at 59° to the line to its nearest atom, an H", "isotope": "79Br", "quadrupole_coupling_size_MHz": 40.5, "highest_NQR_line_MHz": 20.4}}}, "structure": {"cell": {"a": 13.221, "b": 4.265, "c": 6.014, "beta": 96.8}, "sites": [["Ca", "2a", 0, 0, 0], ["N", "4i", 0.1306, 0, 0.327], ["H", "4i", 0.2013, 0, 0.2751], ["H", "8j", 0.1276, 0.1888, 0.4298], ["Br", "4i", 0.3891, 0, 0.19]], "relaxed_in": "r²SCAN+rVV10", "starting_structure": "a guess, made by putting other elements into another crystal's structure, and relaxing or resizing it with learned potentials"}, "ground_state": {"method": "r²SCAN+rVV10", "program": "dft", "energy_above_hull_meV_per_atom": 0, "magnetic_order": "none"}, "notes_on_the_results": {"notes": ["By Löwdin's projections, Br's p orbital along the axis of Vzz holds 1.90 electrons, and the two across it 1.84 each on average. These counts move charge from anions to cations, so they compare only between sites with like neighbours, and to about 0.03 electron. In our tests an imbalance of under 0.2 electron followed the gradient poorly."]}, "run_times": {"this_property": ["r²SCAN+rVV10 single point with electric field gradients (11 atoms, 240 k-points): 9 s on 16 vCPUs (Intel Xeon).", "r²SCAN+rVV10 single point (11 atoms, 240 k-points): 4 s on 16 vCPUs (AMD EPYC).", "Together these used 3.5 vCPU-minutes."]}}